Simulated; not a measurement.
{"formula": "Sr3Sc2Bi4", "space_group": "C2/m", "property": "band gap", "method": {"name": "HSE06, without phonons or spin–orbit coupling, but for the values that name the coupling", "program": "dft", "known_error": "In our tests on 56 compounds of Tl, Pb or Bi, HSE06 without spin–orbit coupling missed the measured gap by 0.5 eV on average, and was usually too wide."}, "notes": ["HSE06's band edges were sought on its k-mesh, at points where the ground state's bands lie at or near their edges, and where its own levels pointed to a narrower gap. So a place that symmetry doesn't fix is usually taken from those bands, and is only rough.", "The change that spin–orbit coupling makes to the gap is from HSE06 made self-consistent with it.", "The gap with the coupling is the one to compare with measurement.", "In our tests on 16 gaps under 4 eV, HSE06 with the coupling was 0.2 eV narrower than measured on average, and it can be 1 eV narrower in an ionic crystal.", "Coordinates of k are in the reciprocal axes of the conventional cell.", "The remaining notes are on the crystal's structure and ground state.", "The ground state's two gaps alone don't show whether spin–orbit coupling has inverted the bands."], "structure": {"cell": {"a": 15.142, "b": 4.785, "c": 10.553, "beta": 124.25}, "sites": [["Sr", "2a", 0, 0, 0], ["Sr", "4i", 0.3657, 0, 0.2636], ["Sc", "4i", 0.3212, 0, 0.6505], ["Bi", "4i", 0.0877, 0, 0.4037], ["Bi", "4i", 0.3224, 0, 0.916]], "relaxed_in": "r²SCAN+rVV10", "starting_structure": "a calculated one from the Alexandria database"}, "values": {"band_gap_eV": 0.86, "gap_type": "indirect", "valence_top_at": "zone-boundary point k = (0, 0, 0.5)", "conduction_bottom_at": "near k = (0.3, 0.36, 0.35)", "least_direct_gap_eV": 0.99, "least_direct_gap_at": "near k = (1, 0.33, 0)", "band_gap_with_spin_orbit_eV": 0.5, "least_direct_gap_with_spin_orbit_eV": 0.92}, "ground_state": {"method": "r²SCAN+rVV10", "program": "dft", "energy_above_hull_meV_per_atom": 75, "band_gap_eV": 0.54, "band_gap_with_spin_orbit_eV": 0.23, "magnetic_order": "none"}, "run_times": {"this_property": ["HSE06 single point with band energies, 3 runs (9 atoms): from 17 s (24 k-points, bands at 6 k-points) to 25 s (60 k-points, bands at 7 k-points) on 16 vCPUs (AMD EPYC), summing to 61 s.", "HSE06+SOC single point with band energies, 2 runs (9 atoms, 30 k-points): 78 s (bands at 3 k-points) and 94 s (bands at 7 k-points) on 32 vCPUs (AMD EPYC).", "Together these used 1.8 vCPU-hours."]}}